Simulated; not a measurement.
{"formula": "PbGaTaO5", "space_group": "C2/c", "property": "refractive index and optical absorption", "method": {"name": "r²SCAN by independent particles, moved to HSE06's gap, without excitons, local fields, phonons or spin–orbit coupling", "program": "dft", "known_error": "In our tests on 54 crystals with direct gaps over 1.2 eV, it missed the refractive index measured below the gap by 3% on average, while Abbe numbers were about a quarter too high, and absorption near the edge was often only half the measured."}, "notes": ["If p, d or f levels of Pb form a band edge, spin–orbit coupling mixes them, which can brighten a weak or forbidden transition, though not one that parity forbids, and can shrink the spread between polarisations.", "The onsets share the error of HSE06's gap. In our tests on 25 oxides of early transition metals to which it gave 2 to 4 eV, HSE06 missed the measured gap, mostly an edge of absorption, by 0.4 eV on average, and was usually too wide.", "The remaining notes are on the crystal's structure and ground state.", "In a wide-gap oxide of Ti, V, Nb, Ta, Mo or W, the gap in r²SCAN is typically 0 to 15% below the measured edge of absorption, by our tests.", "With spin–orbit coupling a gap in r²SCAN is usually too narrow, so it needn't be nearer the real one than the gap without."], "caution": "Some of these results are doubtful; see the notes after them.", "values": {"refractive_index_at_long_wavelengths": 2.13, "electronic_permittivity": 4.55, "refractive_index_at_589_nm": 2.2, "refractive_index_at_589_nm_by_polarisation": {"at 17° from c": 2.16, "along b": 2.2, "at 41° from a": 2.23}, "birefringence_at_long_wavelengths": 0.061, "birefringence_at_589_nm": 0.066, "abbe_number": 25, "onset_of_direct_absorption_at_1_per_μm_eV": 4.51, "onset_above_band_gap_eV": 0.51, "onset_of_direct_absorption_at_10_per_μm_eV": 4.88, "direct_absorption_at_589_nm_per_μm": 0, "efficiency_of_an_ideal_solar_cell_0.5_μm_thick_by_direct_absorption_percent": 0.0}, "structure": {"cell": {"a": 6.983, "b": 9.288, "c": 7.516, "beta": 114.39}, "sites": [["Pb", "4e", 0, 0.3277, 0.25], ["Ga", "4e", 0, 0.6856, 0.25], ["Ta", "4a", 0, 0, 0], ["O", "4e", 0, 0.0612, 0.25], ["O", "8f", 0.0946, 0.2002, 0.6013], ["O", "8f", 0.2043, 0.4377, 0.9111]], "relaxed_in": "r²SCAN", "starting_structure": "a calculated one from the Alexandria database"}, "ground_state": {"method": "r²SCAN", "program": "dft", "energy_above_hull_meV_per_atom": 22, "magnetic_order": "none"}, "notes_on_the_results": {"notes": ["Every transition is moved up by 0.82 eV, which makes the least direct gap 4.10 eV, as in HSE06. The band gap in HSE06 is 4.00 eV, and without phonons nothing is absorbed between the two.", "The transition across r²SCAN's least direct gap, at Γ, is forbidden or nearly so: its Kane energy 2|p|²/m is under 0.01 eV. The first transition at that point whose mean Kane energy is 1 eV or more lies 1.25 eV higher.", "Direct absorption that is under 1 per μm, but can still matter in a thick piece, begins at the least direct gap of 4.10 eV.", "Some polarisation reaches 1 per μm at 4.39 eV, and at 4.60 eV all of them do, a spread of 0.21 eV. The first polarisation lies at 8° from c and the last along b, 90° apart.", "Up to 11 eV, the mean ε₂, smoothed by 0.1 eV, has peaks of 7.9 at 6.3 eV and 5.4 at 8.1 eV.", "Spin–orbit coupling, which is left out, narrows the least direct gap by 0.13 eV, and may move the onsets by as much."]}, "run_times": {"this_property": ["HSE06 single point with band energies (16 atoms, 24 k-points, bands at 6 k-points): 18 s on 16 vCPUs (Intel Xeon).", "r²SCAN single point with independent-particle optics (16 atoms, 84 k-points, 128 bands, k·p interpolation between the k-points): 74 s on 4 vCPUs (Intel Xeon).", "r²SCAN single point with independent-particle optics (16 atoms, 84 k-points, 1 k-point for the optics, 36 empty bands): 34 s on 4 vCPUs (Intel Xeon).", "Together these used 12 vCPU-minutes."]}}